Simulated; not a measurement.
{"formula": "Cs6OCl4", "space_group": "R-3c", "property": "dielectric response", "method": {"name": "r²SCAN perturbation theory for the field, and r²SCAN+rVV10 finite displacements for the vibrations, at 0 K", "program": "dft", "known_error": "In our tests against measurements, in r²SCAN, electronic permittivities of main-group and closed-shell compounds were typically 4% too high (65 crystals), and static ones under 20 were 4% off (85, mostly measured at room temperature)."}, "notes": ["The indices and the reflectance, at normal incidence, hold well below the gap and above the vibrations, and the polarisability is by Clausius and Mossotti's relation. A single permittivity is a mean over directions, and the single index and the reflectance follow from the mean electronic permittivity. The principal indices are listed lowest first, and the birefringence is their spread.", "Tensors have x along a and y in the plane of a and b, and a Born tensor is that of the atom at its site's listed position, with a row for each direction of the field. An element's sites are numbered in the structure's order.", "The listed frequencies are harmonic, at Γ and transverse, with each degenerate set given once. Stability away from Γ wasn't calculated.", "The remaining notes are on the crystal's structure and ground state.", "The gap in r²SCAN+rVV10 is typically 20 to 30% too narrow, by our tests."], "caution": "Some of these results are doubtful; see the notes after them.", "values": {"static_permittivity": 6.7, "electronic_permittivity": 2.69, "ionic_permittivity": 4.0, "refractive_index": 1.64, "principal_refractive_indices": [1.641, 1.641, 1.641], "birefringence": 0.001, "reflectance_below_the_gap": 0.059, "electronic_polarisability_Å3_per_formula_unit": 35.4, "static_permittivity_tensor": [[6.78, 0, 0], [0, 6.78, 0], [0, 0, 6.54]], "electronic_permittivity_tensor": [[2.69, 0, 0], [0, 2.69, 0], [0, 0, 2.69]], "born_charges_e": [{"site": "Cs", "mean": 1.27, "tensor": [[1.16, -0.13, 0.1], [-0.12, 1.36, -0.2], [0.11, -0.18, 1.3]]}, {"site": "O", "mean": -2.49, "tensor": [[-2.47, -0.02, 0], [0.02, -2.47, 0], [0, 0, -2.54]]}, {"site": "Cl1", "mean": -1.25, "tensor": [[-1.08, 0, 0], [0, -1.08, 0], [0, 0, -1.59]]}, {"site": "Cl2", "mean": -1.29, "tensor": [[-1.25, 0, 0], [0, -1.4, -0.15], [0, -0.12, -1.22]]}], "infrared_active_frequencies_cm-1": [41, 43, 47, 56, 63, 64, 75, 90, 96, 100, 106, 127, 128, 153, 218, 219, 230], "permittivity_that_each_adds": [0.0, 0.0, 0.08, 0.0, 0.11, 0.16, 0.04, 0.83, 0.31, 0.4, 0.02, 0.13, 0.73, 0.32, 0.48, 0.27, 0.11], "other_optical_frequencies_cm-1": [19, 43, 43, 44, 49, 50, 50, 55, 59, 64, 69, 74, 85, 90, 91, 94, 95, 98, 100, 101, 124, 128, 138, 163, 230], "highest_polar_longitudinal_frequency_cm-1": 263}, "structure": {"cell": {"a": 13.091, "c": 16.623}, "sites": [["Cs", "36f", 0.0334, 0.1907, 0.4008], ["O", "6b", 0, 0, 0], ["Cl", "6a", 0, 0, 0.25], ["Cl", "18e", 0.3834, 0, 0.25]], "relaxed_in": "r²SCAN+rVV10", "starting_structure": "a measured one from the Crystallography Open Database"}, "ground_state": {"method": "r²SCAN+rVV10", "program": "dft", "energy_above_hull_meV_per_atom": 7, "magnetic_order": "none"}, "notes_on_the_results": {"notes": ["Of the 4.00 that the ions add to the mean permittivity, 0.83 comes from the vibration at 90 cm⁻¹ (kinetic energy 94% Cl), 0.73 from that at 128 cm⁻¹ (88% Cl) and 0.48 from that at 218 cm⁻¹ (96% O). The lowest vibration that adds 0.1 or more is at 63 cm⁻¹ (93% Cs), and adds 0.11. The polar vibrations' mean frequency, weighted by what each adds and taken over inverse squares, is 108 cm⁻¹. That leaves out those under 63 cm⁻¹, which together add only 0.09.", "The lowest optical vibration's kinetic energy is 77% Cs and 23% Cl, and the highest one's 96% O.", "The lowest frequency is too near zero to tell whether the crystal would distort, since for such a vibration a real one under 20 cm⁻¹ can't be told from an imaginary one.", "The structure's symmetry forbids piezoelectricity."]}, "run_times": {"this_property": ["r²SCAN+rVV10 finite-difference Γ-point phonons with their ground state (22 atoms, 3×3×3 k-mesh): 77 s on 16 vCPUs (AMD EPYC).", "r²SCAN DFPT permittivity and Born charges with their ground state (22 atoms, 3×3×3 k-mesh, further k-points of its own for the field's response): 26 s on 16 vCPUs (AMD EPYC).", "Together these used 27 vCPU-minutes."]}}